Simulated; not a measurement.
{"formula": "Ca3Al", "space_group": "Pnma", "property": "Bader charges", "method": {"name": "r²SCAN, with Bader's analysis of the density", "program": "our DFT code", "known_error": "In our tests on over 100 crystals, our DFT code's and VASP's mean charges of an element differed by 0.01 e in the median, and by about 0.3 e at most, in perchlorates, where our DFT code's match a calculation with all the electrons."}, "notes": ["A Bader charge is not an oxidation state: in a salt it's usually smaller, and in an alloy it also counts how the atoms share the space.", "Our own script averages the atoms' charges, and gives any maximum of the density on a bond between two like atoms of a non-metal or metalloid to those atoms.", "Electrons between the atoms, as in an electride, count as an atom's unless the density has a maximum there."], "caution": "The crystal's structure or ground state is in some doubt; see the notes after the results.", "structure": {"cell": {"a": 8.908, "b": 9.804, "c": 6.407}, "sites": [["Ca", "4c", 0.0296, 0.25, 0.0996], ["Ca", "8d", 0.1691, 0.0622, 0.6274], ["Al", "4c", 0.3713, 0.25, 0.9398]], "relaxed_in": "r²SCAN", "starting_structure": "a calculated one from the Alexandria database"}, "values": {"mean_charges_e": {"Ca": 1.14, "Al": -3.41}, "mean_basin_volumes_Å3": {"Ca": 21.5, "Al": 75.5}}, "ground_state": {"method": "r²SCAN", "program": "our DFT code", "energy_above_hull_meV_per_atom": 32, "magnetic_order": "ferromagnetic", "kind_of_order_is_decided_in_this_method": false}, "notes_on_the_results": {"notes": ["The remaining notes are on the crystal's structure and ground state.", "The magnetic order is undecided, since a rougher run with opposed spins, which are slight within the atomic spheres, ended near or below parallel spins and wasn't followed up. DFT often gives a metal weak moments that the real one lacks, so this one's may not be real."]}, "run_times": {"this_property": ["Our DFT code, r²SCAN single point with Bader charges, 2 runs (16 atoms, 180 k-points, spin-polarised): 6.3 to 7.6 min each on 4 vCPUs (Intel Xeon)."]}}